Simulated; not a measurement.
{"formula": "La5SnTe4", "space_group": "I4/m", "property": "electric field gradients and quadrupole couplings", "method": {"name": "r²SCAN+rVV10", "program": "our DFT code", "known_error": "In our tests on 74 crystals, 83 quadrupole couplings of various elements lay typically 10% from the measured ones, and within 25% four times in five, though small ones can be far off."}, "notes": ["The gradients are for atoms at rest. Vzz is the tensor's principal value of largest size. A coupling is the size of eQVzz/h, for the isotope's tabulated quadrupole moment Q (Stone, IAEA, INDC(NDS)-0833, 2021). A site's number counts its element's sites in the structure's order.", "Spin–orbit coupling is left out, which can move the gradients at and beside Sn and Te. In our tests it moved some heavy elements' by next to nothing, and Bi's in Bi₂Se₃ by over half."], "caution": "Some of these results are doubtful; see the notes after them.", "structure": {"cell": {"a": 10.274, "c": 6.477}, "sites": [["La", "2a", 0, 0, 0], ["La", "8h", 0.2058, 0.4004, 0], ["Sn", "2b", 0, 0, 0.5], ["Te", "8h", 0.0981, 0.6984, 0]], "relaxed_in": "r²SCAN+rVV10", "starting_structure": "a calculated one from the Open Quantum Materials Database"}, "values": {"sites": {"La1": {"Vzz_1e21_V_per_m2": -8.53, "asymmetry": 0.0, "Vzz_axis": "along c (towards a neighbouring Sn)", "isotope": "139La", "quadrupole_coupling_size_MHz": 42.5, "highest_NQR_line_MHz": 9.11}, "La2": {"Vzz_1e21_V_per_m2": -4.15, "asymmetry": 0.18, "Vzz_axis": "at right angles to c (along its bonds to Sn and Te)", "isotope": "139La", "quadrupole_coupling_size_MHz": 20.7, "highest_NQR_line_MHz": 4.41}, "Sn": {"Vzz_1e21_V_per_m2": 3.55, "asymmetry": 0.0}, "Te": {"Vzz_1e21_V_per_m2": 1.93, "asymmetry": 0.11}}}, "ground_state": {"method": "r²SCAN+rVV10", "program": "our DFT code", "energy_above_hull_meV_per_atom": 0, "magnetic_order": "none"}, "repeats": [{"of": "a calculation of field gradients", "report": ["Electric field gradients at La, by VASP in r²SCAN+rVV10, for the crystal at rest. Vzz is the tensor's principal value of largest size, in 10²¹ V/m², and η its asymmetry. C_Q is the size of eQVzz/h, for ¹³⁹La, which has spin 7/2 and Q = +206 mb. Every atom is held where it was in our DFT code's calculation of the field gradients.", "La1: Vzz = −7.88 along c (towards a neighbouring Sn) and η = 0, so ¹³⁹La has C_Q = 39.2 MHz and its highest NQR line at 8.41 MHz.", "La2: Vzz = −3.79 at right angles to c (along its bonds to Sn and Te) and η = 0.19, so ¹³⁹La has C_Q = 18.9 MHz and its highest NQR line at 4.03 MHz.", "Of these sites La1 counts, since its gradient is the largest.", "Vzz at other sites: Sn +3.53, Te +1.91.", "Spin–orbit coupling is left out, which can move the gradients at and beside Sn and Te.", "In our tests in r²SCAN, gradients of over 10²¹ V/m² differed between the two codes by 2.5% in the median, and by 14% or more at one site in ten.", "The number of sites follows from the structure, which the repeat holds, so it isn't checked."]}], "notes_on_the_results": {"notes": ["At Sn and Te, a coarser mesh of k-points may change the gradient by up to a quarter, or by 0.04 × 10²¹ V/m² where it is small."]}, "run_times": {"this_property": ["Our DFT code, r²SCAN+rVV10 single point with electric field gradients, 2 runs (10 atoms): 18 s (640 k-points) and 31 s (1,215 k-points) on 16 vCPUs (AMD EPYC)."]}}